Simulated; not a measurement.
{"formula": "V2FeRuAs2", "space_group": "Pm", "property": "refractive index and optical absorption", "method": {"name": "r²SCAN by independent particles, moved to HSE06's gap, without excitons, local fields, phonons or spin–orbit coupling", "program": "dft"}, "notes": ["The onsets share the error of HSE06's gap. In our tests on eight compounds of Cr, Fe, Co or Ni without moments, HSE06's gap was always wider than the measured one, by 0.5 to 2.3 eV, about as much as it lay above plain r²SCAN's.", "The remaining notes are on the crystal's structure and ground state.", "r²SCAN puts the magnetic metals Cr, Fe and Co too low in energy beside many of their compounds, so one that has been made can seem unstable, most of all where that element is among its competing phases."], "caution": "Some of these results are doubtful; see the notes after them.", "structure": {"cell": {"a": 6.881, "b": 3.948, "c": 13.185, "beta": 99.61}, "sites": [["V", "1a", 0, 0, 0], ["V", "1a", 0.2405, 0, 0.7501], ["V", "1a", 0.488, 0, 0.486], ["V", "1a", 0.7533, 0, 0.2479], ["V", "1b", 0.236, 0.5, 0.2465], ["V", "1b", 0.4799, 0.5, 0.9936], ["V", "1b", 0.7394, 0.5, 0.7453], ["V", "1b", 0.9894, 0.5, 0.4861], ["Fe", "1a", 0.0566, 0, 0.1856], ["Fe", "1a", 0.2993, 0, 0.9336], ["Fe", "1a", 0.8053, 0, 0.4275], ["Fe", "1b", 0.3013, 0.5, 0.4261], ["Ru", "1a", 0.5505, 0, 0.679], ["Ru", "1b", 0.0521, 0.5, 0.6812], ["Ru", "1b", 0.555, 0.5, 0.1828], ["Ru", "1b", 0.8035, 0.5, 0.9349], ["As", "1a", 0.1177, 0, 0.3682], ["As", "1a", 0.355, 0, 0.1173], ["As", "1a", 0.6023, 0, 0.8711], ["As", "1a", 0.8616, 0, 0.608], ["As", "1b", 0.1242, 0.5, 0.8733], ["As", "1b", 0.3595, 0.5, 0.6072], ["As", "1b", 0.6186, 0.5, 0.373], ["As", "1b", 0.8805, 0.5, 0.1256]], "relaxed_in": "r²SCAN", "starting_structure": "a calculated one from the Open Quantum Materials Database"}, "values": {"refractive_index_at_long_wavelengths": 4.51, "electronic_permittivity": 20.4, "refractive_index_at_589_nm": 6.88, "refractive_index_at_589_nm_by_polarisation": {"along b": 6.79, "at 32° from a": 6.83, "at 22° from c": 7.02}, "birefringence_at_long_wavelengths": 0.044, "birefringence_at_589_nm": 0.234, "abbe_number": null, "onset_of_direct_absorption_at_1_per_μm_eV": 1.88, "onset_above_band_gap_eV": 0.66, "onset_of_direct_absorption_at_10_per_μm_eV": 2.1, "direct_absorption_at_589_nm_per_μm": 11, "efficiency_of_an_ideal_solar_cell_0.5_μm_thick_by_direct_absorption_percent": 18.3}, "ground_state": {"method": "r²SCAN", "program": "dft", "energy_above_hull_meV_per_atom": 47, "magnetic_order": "none"}, "notes_on_the_results": {"notes": ["The shift to HSE06's gap, of 0.82 eV, is probably set by d or f levels. It would then be false for the other transitions, and this spectrum far from the real one.", "Every transition is moved up by 0.82 eV, which makes the least direct gap 1.22 eV, as in HSE06. That is also its band gap.", "The transition across r²SCAN's least direct gap, at Γ, is forbidden or nearly so: its Kane energy 2|p|²/m is under 0.01 eV. The first transition at that point whose mean Kane energy is 1 eV or more lies 1.14 eV higher.", "Direct absorption that is under 1 per μm, but can still matter in a thick piece, begins at the least direct gap of 1.22 eV.", "Some polarisation reaches 1 per μm at 1.78 eV, and at 1.92 eV all of them do, a spread of 0.13 eV. The first polarisation lies at 3° from c and the last along a, 82° apart.", "Up to 8 eV, the mean ε₂, smoothed by 0.1 eV, has peaks of 36 at 2.6 eV and 29 at 4.3 eV.", "Light of 589 nm lies above the direct gap, so the index there is the real part of a complex one, which we haven't tested and which can change fast with the wavelength. The mean index rises by 0.0620 from 656 to 486 nm, for an Abbe number of 95.4, which doesn't count, since the crystal absorbs at or near those wavelengths.", "Sunlight (AM1.5G) offers 39.2 mA/cm² above the band gap of 1.22 eV, of which a film 500 nm thick on a mirror, with no reflection at its front, absorbs 22.0. With only the radiative loss of a perfect absorber with that gap, a film's efficiency would be 18.3%. That is as uncertain as the absorption near the edge.", "The shift exceeds the gap that it corrects, so the strength of the absorption near the edge is uncertain.", "The remaining notes are on the crystal's structure and ground state.", "In r²SCAN, a gap as narrow as this crystal's is often half the real one, or less."], "on_the_method": {"known_error": "In our test on pyrite, in which so large a shift was set by d levels, this method put the edge of absorption over 1 eV too high."}}, "run_times": {"this_property": ["HSE06 single point with band energies (24 atoms, 40 k-points, bands at 5 k-points): 2.4 min on 16 vCPUs (AMD EPYC).", "r²SCAN single point with independent-particle optics (24 atoms, 100 k-points, 50-point k-mesh for the optics, 331 bands, k·p interpolation between the k-points): 89 s on 16 vCPUs (AMD EPYC).", "r²SCAN single point with independent-particle optics (24 atoms, 100 k-points, 1 k-point for the optics, 108 empty bands): 87 s on 16 vCPUs (AMD EPYC).", "Together these used 85 vCPU-minutes."]}}